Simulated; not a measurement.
{"material": "HfO2 with Al on 6.25% of the cation sites and compensating vacancies on 1.56% of the O sites, as a (111) film at +3% biaxial strain", "series": ["Fluorite oxides with 2 Al on cation sites and 1 anion vacancy, in a cell of 32 formula units, as a (111) film at +3% strain: the host changes", "HfO2 with 2 Al on cation sites and 1 anion vacancy, in a cell of 32 formula units, as a (111) film: the strain changes", "HfO2 with 2 X on cation sites and 1 anion vacancy, in a cell of 32 formula units, as a (111) film at +3% strain: the element X changes"], "method": "Plane-wave PAW DFT in our DFT code, with static nuclei, in a neutral periodic cell of 32 formula units, Hf30Al2O63. Structures were searched with the learned potential PET-MAD, which also proposed the steps, and relaxed on r²SCAN+rVV10's forces at the k-point (¼, ¼, ¼). Values in r²SCAN, PBEsol and LDA are each relaxed again in that functional, on its own lattice, and HSE06's are single points on the r²SCAN+rVV10 structures. Energies, gaps and charges are taken on four k-points that include Γ, after a search for lower electronic states, which also tries spin in the main method, and in the others if the gap is narrow. A gap is between the last filled and the first empty level there, a defect's included. The smooth cutoff is centred at 570 eV, or 510 eV in HSE06. The film is a bulk cell with no surfaces, whose plane is held at this strain from the same composition's stress-free polar phase (positive is tensile). It can stretch and shear out of that plane. The polar phase's long axis is a, its polar and spacer layers alternate along b, and its polar axis is c. Space groups are those of the pure oxides. Each phase was tested for a plateau by relaxing its atoms further, towards 0.001 eV/Å, and then its cell if they moved, and any fall of over 0.5 meV per formula unit was kept. The cations are in one fixed quasi-random arrangement. VASP 6.6.1 repeated the r²SCAN+rVV10 points at (¼, ¼, ¼) and 600 eV. Coordinations are Hoppe's effective ones, with their weighted bond lengths. PET-MAD tried each compensating vacancy or guest anion on each site in turn, separately in each stress-free phase. The search for the tetragonal phase leans against forms in which Hf and Zr lose their eighth bond, and of two searches for a sevenfold phase, one that keeps it whole is preferred to one that half collapses. Each rival phase is clamped to the same plane, in the lowest of the orientations that fit it best. The polar phase has the film's named orientation, and is listed again in its own lowest one, which is the fair match for its rivals. Lattices are in the first one's axes. The orientations that are tried follow the pure phase's shape and symmetry, so with dopants or vacancies an untried one can lie lower. The other methods keep the main one's orientations, which needn't be their lowest, as the functionals differ in how far they favour a denser one. A phase that wasn't found may last in an orientation that fits less well. Two cells' levels are lined up by the mean electrostatic potential at their O atoms. There is no vibrational, surface or interface energy.", "known_errors": ["The checks against measurements give mean differences, for r²SCAN+rVV10 unless another method is named. Our marks were set beforehand. A value's is in brackets, and changes between compositions or stresses have to be within 50% of their size, with 80% going the right way.", "The polar phase's lattice constants, against measured ones of HfO2 with Ce, Y or Zr and of ZrO2: 0.6% off on 16 values (mark 1%). This met our marks.", "The HSE06 gap, against a film of Hf0.5Zr0.5O2: 6% too high on 1 value (mark 10%). This met our marks.", "The tetragonal phase's energy over the monoclinic's at 0 K, against the heats of that change in hot HfO2 and ZrO2: 28% too high on 2 values (mark 30%); the change is 98% off. This missed our marks.", "Whether the dopants with which one lab found a high remanent polarisation (Y, La, Sr, Ba, Nd, Sm and Er) favour polar over monoclinic HfO2, at 6.25%, more than those with a low one (Al, Ga, In, Mg, Co and Ni): 42 of 42 pairs go the right way. This met our marks. The order within either group wasn't tested.", "Which way HfO2's phases move with more Y, Sr, Ba, Mg or Ce, against experiment: 5 of 6 go the right way. This met our marks. The wrong one is Mg's.", "Other dopants weren't checked, nor the effects of vacancies or strain.", "VASP's r²SCAN+rVV10 differs by 6% on 23 energies (of 36 meV per formula unit on average).", "In undoped crystals, on 33 energies (of 47 meV per formula unit on average), the differences from the RPA are 6% for r²SCAN+rVV10, 33% for r²SCAN, 13% for PBEsol, 35% for LDA and 50% for HSE06.", "A doped cell's stress-free phases are searched twice, the second time harder. So a lower form may remain.", "Another quasi-random arrangement of the dopants changed 84 energies between phases by 24% on average, and 28 meV per formula unit at most."], "doubts": ["Some of these results are doubtful; see the notes after them."], "energy_over_the_monoclinic_phase_meV_per_formula_unit": {"antipolar orthorhombic (Pbca)": {"r²SCAN+rVV10": 46.8, "r²SCAN": 60.6, "PBEsol": 54.9, "LDA": 46.2, "HSE06": 49.4, "r²SCAN+rVV10 in VASP": 51.5, "methods_agree_on_the_sign": "yes"}, "tetragonal (P4₂/nmc)": {"r²SCAN+rVV10": 39.2, "LDA": 40.1, "HSE06": 30.9, "r²SCAN+rVV10 in VASP": 43.2, "methods_agree_on_the_sign": "yes among these, but there is no value in r²SCAN and PBEsol"}, "non-polar orthorhombic (Pbcn)": {"r²SCAN+rVV10": 49.9, "r²SCAN": 24.8, "PBEsol": 57.1, "HSE06": 1.7, "r²SCAN+rVV10 in VASP": 59.3, "methods_agree_on_the_sign": "too close to tell among these, but there is no value in LDA"}, "best-oriented polar": {"r²SCAN+rVV10": 41.9, "r²SCAN": 50.1, "PBEsol": 46.7, "LDA": 39.1, "HSE06": 40.0, "r²SCAN+rVV10 in VASP": 46.7, "methods_agree_on_the_sign": "yes"}}, "lowest_of_these": {"r²SCAN+rVV10": "monoclinic", "r²SCAN": "monoclinic", "PBEsol": "monoclinic", "LDA": "monoclinic", "HSE06": "monoclinic or Pbcn (within 2 meV)", "r²SCAN+rVV10 in VASP": "monoclinic"}, "phases": {"polar orthorhombic (Pca2₁)": {"search": "PET-MAD relaxed 1 start, of which 0 kept this phase, and r²SCAN+rVV10 refined 1.", "not_found": "In r²SCAN+rVV10 it distorted past our own limits for counting it as that phase, or changed its variant. It ended 0.26 Å rms from the pure polar phase, with 4 atoms over 0.7 Å from its sites, and 26% of the way to the monoclinic phase. That end lies at +19.1 meV per formula unit from the monoclinic phase."}, "monoclinic (P2₁/c)": {"search": "PET-MAD relaxed 19 starts, of which 19 kept this phase, and r²SCAN+rVV10 refined 2.", "r²SCAN+rVV10": {"a_b_c_A": [5.12, 5.278, 4.957], "angles_deg": [91.0, 95.7, 91.5], "volume_per_cation_site_A3": 33.31, "by_element": {"Al": {"coordination": 5.0, "bond_A": 1.924, "bader_charge_e": 2.59}, "Hf": {"coordination": 6.6, "bond_A": 2.121, "bader_charge_e": 2.72}, "O": {"coordination": 3.3, "bond_A": 2.107, "bader_charge_e": -1.38}}, "mean_stress_in_the_plane_GPa": -0.3}, "r²SCAN": {"a_b_c_A": [5.146, 5.282, 4.975], "angles_deg": [91.1, 95.6, 91.5]}, "PBEsol": {"a_b_c_A": [5.12, 5.281, 4.951], "angles_deg": [91.1, 95.7, 91.4]}, "LDA": {"a_b_c_A": [5.067, 5.243, 4.906], "angles_deg": [91.0, 95.7, 91.3]}, "gap_eV": {"r²SCAN+rVV10": 4.49, "r²SCAN": 4.56, "PBEsol": 3.97, "LDA": 3.93, "HSE06": 5.64}, "lowest_sites_found": [{"what": "anion vacancy", "bonded_sites": ["Al", "Hf", "Hf"], "nearest_dopant_A": 2.1}]}, "antipolar orthorhombic (Pbca)": {"search": "PET-MAD relaxed 22 starts, of which 22 kept this phase, and r²SCAN+rVV10 refined 4.", "r²SCAN+rVV10": {"a_b_c_A": [5.267, 5.055, 5.073], "angles_deg": [92.3, 92.5, 92.3], "volume_per_cation_site_A3": 33.68, "by_element": {"Al": {"coordination": 4.8, "bond_A": 1.914, "bader_charge_e": 2.59}, "Hf": {"coordination": 6.6, "bond_A": 2.142, "bader_charge_e": 2.73}, "O": {"coordination": 3.3, "bond_A": 2.126, "bader_charge_e": -1.38}}, "mean_stress_in_the_plane_GPa": 10.3}, "r²SCAN": {"a_b_c_A": [5.286, 5.067, 5.088], "angles_deg": [92.3, 92.5, 92.3]}, "PBEsol": {"a_b_c_A": [5.26, 5.059, 5.069], "angles_deg": [92.3, 92.6, 92.3]}, "LDA": {"a_b_c_A": [5.211, 5.018, 5.024], "angles_deg": [92.3, 92.5, 92.3]}, "gap_eV": {"r²SCAN+rVV10": 4.47, "r²SCAN": 4.54, "PBEsol": 3.98, "LDA": 3.94, "HSE06": 5.61}, "lowest_sites_found": [{"what": "anion vacancy", "bonded_sites": ["Al", "Hf", "Hf", "Hf"], "nearest_dopant_A": 2.2}]}, "tetragonal (P4₂/nmc)": {"search": "PET-MAD relaxed 19 starts, of which 17 kept this phase, and r²SCAN+rVV10 refined 2.", "r²SCAN+rVV10": {"a_b_c_A": [5.239, 5.08, 5.065], "angles_deg": [92.1, 92.9, 92.4], "volume_per_cation_site_A3": 33.6, "by_element": {"Al": {"coordination": 4.6, "bond_A": 1.859, "bader_charge_e": 2.58}, "Hf": {"coordination": 6.3, "bond_A": 2.121, "bader_charge_e": 2.73}, "O": {"coordination": 3.1, "bond_A": 2.1, "bader_charge_e": -1.38}}, "mean_stress_in_the_plane_GPa": 2.7, "rms_shift_from_the_pure_phase_A": 0.3, "share_of_Hf_and_Zr_with_eight_bonds_of_those_that_vacancies_allow": 0.3}, "LDA": {"a_b_c_A": [5.164, 5.038, 5.028], "angles_deg": [92.1, 93.0, 92.6]}, "gap_eV": {"r²SCAN+rVV10": 4.76, "LDA": 4.27, "HSE06": 5.96}, "lowest_sites_found": [{"what": "anion vacancy", "bonded_sites": ["Al", "Hf", "Hf", "Hf"], "nearest_dopant_A": 2.0}]}, "non-polar orthorhombic (Pbcn)": {"search": "PET-MAD relaxed 18 starts, of which 18 kept this phase, and r²SCAN+rVV10 refined 2.", "r²SCAN+rVV10": {"a_b_c_A": [5.549, 4.985, 5.168], "angles_deg": [92.0, 88.3, 89.8], "volume_per_cation_site_A3": 35.69, "by_element": {"Al": {"coordination": 5.4, "bond_A": 1.913, "bader_charge_e": 2.59}, "Hf": {"coordination": 5.8, "bond_A": 2.086, "bader_charge_e": 2.73}, "O": {"coordination": 2.9, "bond_A": 2.073, "bader_charge_e": -1.39}}, "mean_stress_in_the_plane_GPa": 3.5}, "r²SCAN": {"a_b_c_A": [5.578, 4.992, 5.19], "angles_deg": [92.0, 88.2, 89.8]}, "PBEsol": {"a_b_c_A": [5.551, 4.986, 5.166], "angles_deg": [92.0, 88.2, 89.7]}, "gap_eV": {"r²SCAN+rVV10": 4.38, "r²SCAN": 4.43, "PBEsol": 4.04, "HSE06": 5.61}, "lowest_sites_found": [{"what": "anion vacancy", "bonded_sites": ["Al", "Hf", "Hf"], "nearest_dopant_A": 2.0}]}, "best-oriented polar": {"search": "PET-MAD relaxed 20 starts, of which 16 kept this phase, and r²SCAN+rVV10 refined 1.", "r²SCAN+rVV10": {"a_b_c_A": [5.111, 5.221, 5.065], "angles_deg": [90.5, 94.5, 92.2], "volume_per_cation_site_A3": 33.66, "by_element": {"Al": {"coordination": 5.3, "bond_A": 1.922, "bader_charge_e": 2.59}, "Hf": {"coordination": 6.4, "bond_A": 2.129, "bader_charge_e": 2.73}, "O": {"coordination": 3.2, "bond_A": 2.113, "bader_charge_e": -1.38}}, "mean_stress_in_the_plane_GPa": 6.8}, "r²SCAN": {"a_b_c_A": [5.124, 5.239, 5.079], "angles_deg": [90.4, 94.6, 92.2]}, "PBEsol": {"a_b_c_A": [5.107, 5.217, 5.064], "angles_deg": [90.5, 94.5, 92.3]}, "LDA": {"a_b_c_A": [5.063, 5.165, 5.022], "angles_deg": [90.6, 94.4, 92.3]}, "gap_eV": {"r²SCAN+rVV10": 4.27, "r²SCAN": 4.33, "PBEsol": 3.81, "LDA": 3.79, "HSE06": 5.43}}}, "r²SCAN+rVV10_structure_of_the_polar_start's_end": {"cell_A": [[10.537, -0.153, -0.254], [-0.222, 10.143, -0.254], [-0.222, -0.153, 10.113]], "fractional_positions": {"Al": "0.0046 0.0162 0.0137; 0.2227 0.4831 0.2673", "Hf": "0.0117 0.0191 0.5067; 0.9828 0.2394 0.2477; 0.9903 0.2519 0.7718; 0.0350 0.5127 0.0131; 0.0111 0.5121 0.4931; 0.9932 0.7720 0.2695; 0.9838 0.7487 0.7530; 0.2267 0.0083 0.2442; 0.2406 0.0142 0.7378; 0.2588 0.2411 0.0068; 0.2648 0.2470 0.4989; 0.2285 0.5073 0.7434; 0.2922 0.7151 0.0178; 0.2568 0.7332 0.4887; 0.5105 0.0107 0.9957; 0.5135 0.0175 0.5047; 0.4780 0.2444 0.2522; 0.4856 0.2589 0.7644; 0.5348 0.5115 0.9994; 0.5076 0.5121 0.4933; 0.4907 0.7654 0.2749; 0.4802 0.7430 0.7487; 0.7280 0.0108 0.2433; 0.7324 0.0012 0.7570; 0.7608 0.2429 0.9945; 0.7676 0.2416 0.5065; 0.7346 0.4887 0.2632; 0.7336 0.5128 0.7422; 0.7839 0.7463 0.0015; 0.7598 0.7410 0.4945", "O": "0.1271 0.1449 0.1268; 0.1108 0.1401 0.3769; 0.1459 0.1452 0.6278; 0.1067 0.1009 0.8844; 0.0657 0.4048 0.1849; 0.1806 0.4083 0.4287; 0.0626 0.4070 0.6660; 0.1670 0.3816 0.9007; 0.2019 0.5824 0.1202; 0.1096 0.6343 0.3635; 0.1317 0.6442 0.6229; 0.1283 0.6543 0.8831; 0.0720 0.9059 0.1439; 0.1553 0.8900 0.3987; 0.0714 0.9073 0.6726; 0.3790 0.1042 0.1256; 0.3592 0.1022 0.3800; 0.3911 0.1139 0.6314; 0.3559 0.1103 0.8799; 0.3110 0.3427 0.1878; 0.4296 0.3369 0.4296; 0.3191 0.3476 0.6782; 0.4274 0.3423 0.9388; 0.4479 0.6461 0.1129; 0.3559 0.5995 0.3611; 0.3787 0.6092 0.6174; 0.3744 0.5924 0.8730; 0.3167 0.8434 0.1810; 0.4134 0.8470 0.4368; 0.3116 0.8441 0.6695; 0.4070 0.8506 0.9133; 0.6325 0.1449 0.1227; 0.6112 0.1412 0.3746; 0.6465 0.1351 0.6256; 0.6048 0.1363 0.8722; 0.5649 0.4035 0.1775; 0.6767 0.4064 0.4376; 0.5623 0.4120 0.6709; 0.6738 0.3964 0.9056; 0.6954 0.6047 0.1086; 0.6108 0.6346 0.3658; 0.6306 0.6458 0.6190; 0.6199 0.6491 0.8715; 0.5642 0.9067 0.1634; 0.6563 0.8926 0.4074; 0.5630 0.9047 0.6732; 0.6785 0.9075 0.9292; 0.8839 0.1006 0.1149; 0.8604 0.1056 0.3752; 0.8969 0.1191 0.6262; 0.8538 0.1253 0.8674; 0.8180 0.3377 0.1747; 0.9215 0.3460 0.4189; 0.8211 0.3474 0.6819; 0.9288 0.3505 0.9386; 0.9440 0.6494 0.1126; 0.8638 0.6154 0.3669; 0.8809 0.6102 0.6174; 0.8705 0.6139 0.8702; 0.8192 0.8479 0.1842; 0.9151 0.8537 0.4363; 0.8160 0.8434 0.6747; 0.9387 0.8677 0.9184"}}, "notes_on_the_results": {"doubts": ["The cell that is listed as tetragonal is so only on average. It has distorted with the cell's own period, and only 30% of the Hf and Zr that could have eight bonds keep them. An undistorted tetragonal phase would lie higher.", "In r²SCAN, the tetragonal phase distorted past our own limits for counting it as that phase. It ended 0.45 Å rms from the pure tetragonal phase, with 2 atoms over 0.7 Å from its sites, and 22% of the way to the monoclinic phase.", "In PBEsol, the tetragonal phase distorted past our own limits for counting it as that phase. It ended 0.44 Å rms from the pure tetragonal phase, with 2 atoms over 0.7 Å from its sites, and 21% of the way to the monoclinic phase.", "In LDA, the Pbcn phase relaxed to a structure nearer to the polar phase. It ended 0.19 Å rms from the pure polar phase, with 0 atoms over 0.7 Å from its sites, and 25% of the way to the Pbcn phase.", "The cell that is listed as the best-oriented polar phase is strongly distorted, and lies 32% of the way to the tetragonal phase."]}, "run_times": ["one phase's search with PET-MAD, and its r²SCAN+rVV10 relaxations in our DFT code, 10 runs (95 atoms): 638 to 3,244 s each on 4 vCPUs (AMD EPYC).", "tighter r²SCAN+rVV10 relaxations of the phases in our DFT code, 6 runs (95 atoms): 77 to 133 s each on 8 vCPUs (AMD EPYC, AMD EPYC 9755, Intel Xeon).", "one phase's r²SCAN+rVV10 relaxations in our DFT code as a clamped film, with starts and steps from PET-MAD, 6 runs (95 atoms): 183 to 1,030 s each on 8 vCPUs (AMD EPYC, Intel Xeon).", "r²SCAN+rVV10 single points in our DFT code, with a search for lower electronic states and Bader charges (95 atoms): 2,160 s on 8 vCPUs (Intel Xeon).", "the phases, bands and saddle relaxed again in r²SCAN, in our DFT code, with steps from PET-MAD (95 atoms): 810 s on 8 vCPUs (Intel Xeon).", "tighter r²SCAN relaxations of the phases in our DFT code (95 atoms): 231 s on 8 vCPUs (AMD EPYC).", "r²SCAN single points in our DFT code, with a search for lower electronic states (95 atoms): 725 s on 8 vCPUs (Intel Xeon).", "the phases, bands and saddle relaxed again in PBEsol, in our DFT code, with steps from PET-MAD (95 atoms): 816 s on 8 vCPUs (Intel Xeon).", "tighter PBEsol relaxations of the phases in our DFT code (95 atoms): 366 s on 8 vCPUs (Intel Xeon).", "PBEsol single points in our DFT code, with a search for lower electronic states (95 atoms): 114 s on 8 vCPUs (AMD EPYC).", "the phases, bands and saddle relaxed again in LDA, in our DFT code, with steps from PET-MAD (95 atoms): 617 s on 8 vCPUs (Intel Xeon).", "tighter LDA relaxations of the phases in our DFT code (95 atoms): 780 s on 8 vCPUs (Intel Xeon).", "LDA single points in our DFT code, with a search for lower electronic states (95 atoms): 143 s on 8 vCPUs (Intel Xeon).", "HSE06 single points in our DFT code, with a search for lower electronic states (95 atoms): 1,860 s on 16 vCPUs (Intel Xeon)."]}